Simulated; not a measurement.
{"material": "amorphous SiO₂/largely crystalline HfO₂ with an oxide layer of 75% La and 25% Al", "family": "dipole layers between amorphous silica and largely crystalline hafnia", "design": {"dopant": "La", "codopant": "Al", "share": 25}, "added_cations_1e14_per_cm2": {"Al": 1.81, "La": 5.44}, "method": "Learned potentials made this structure. NEP89 quenched the two films, and PET-MAD relaxed them, and then, with every mass set to 25 u, melted the middle of the stack at 5000 K, held it at 3200 K for 4.5 ps, cooled it to 1400 K in 9 ps and then to 100 K, and relaxed it. r²SCAN at 500 eV (PAW, Γ point, dipole correction) then relaxed it for up to 12 steps, towards 0.12 eV/Å. Atoms tagged 0 stayed where the potentials put them, and those tagged 2 moved as one body. The undoped stacks' and crystalline oxides' values were calculated beforehand in the DFT code, with the same PAW files. A threshold shift is the vacuum step of a blank, which is the same stack with a layer of HfO₂, less this stack's.", "check_against_measurements": "This method missed its check: for six elements, differences between mean shifts were 0.32 V off, where 0.25 was allowed and predicting no change gives 0.44. That supports a large change's direction, and not its size. The other quantities are unchecked. Measured with Al alone, in other stacks: +40 mV for each 10¹⁴/cm² (Suarez-Segovia et al., IEEE Electron Device Letters), and +0.12 V for 0.56 nm of its oxide (Zheng et al., IEEE Transactions on Electron Devices, 2022).", "limits": "There is no silicon channel, gate metal or fixed charge, and the layer was put at the interface by hand. The potentials have no explicit long-range electrostatics. PET-MAD's energies favour large dipoles more than r²SCAN's do, so it probably exaggerates differences between layers. The slab's free faces can set its gap. The melt's height is fixed by an assumed volume for each oxide, which the added thickness mostly repeats.", "note": "This is one small glass. Its step scatters from glass to glass by 0.6 to 1.2 V, depending on the layer, so only the mean of many is a prediction. A state's shares are as the DFT code divides it among the atoms, and another division would give other shares.", "zero_of_the_shifts": "The blank only adds HfO₂ to HfO₂, which should shift nothing, yet its vacuum step lies 0.26 ± 0.05 V from that of the stack with no layer, for an unknown cause. So the zero of these shifts is unsure by about that much, and those from the blank were mostly more negative than the measured ones.", "threshold_shift_of_all_cells_V": {"mean": -0.486, "standard_error": 0.073, "cells": 128, "mean_from_the_stack_with_no_layer": -0.221}, "r2SCAN": {"vacuum_step_hafnia_less_silica_eV": -1.058, "slab_gap_eV": 3.857, "highest_filled_state_shares": {"O": 0.87, "Si": 0.0, "Hf": 0.01, "La": 0.12, "Al": 0.0}, "lowest_empty_state_shares": {"O": 0.48, "Si": 0.01, "Hf": 0.31, "La": 0.2, "Al": 0.0}, "threshold_shift_V": -0.631, "largest_force_left_eV_per_angstrom": 0.07, "dopants": {"Al": {"effective_coordination_number": 3.9, "oxygen_bond_angstrom": 1.764, "share_of_its_oxygens_on_Si": 0.62, "share_of_its_oxygens_on_Hf": 0.5}, "La": {"effective_coordination_number": 5.68, "oxygen_bond_angstrom": 2.435, "share_of_its_oxygens_on_Si": 0.43, "share_of_its_oxygens_on_Hf": 0.61}}, "Si_O_Si_bridges": 41, "oxygens_on_one_Si": 14, "O_O_bonds": 0}, "structure_from_the_learned_potentials": {"cell_angstrom": [10.5, 10.5, 29.0], "elements": "O O O O O O O O O Si O O Si Si O Si Si Si O O O O O O O Si O O O O O Si O O O O O O O O O O Si Si Si O Si O O O Si O O O Si Si O O Si Si Si O Si O Si Si O O Si O Si Si O Hf O O O O O O O Hf Hf O O O Hf Hf O Hf O O O Hf Hf O Hf O O O Hf O O O O O O Hf O O O O Hf O O Hf O Hf Hf O O O O Hf O Hf O O O O O Hf O Hf Hf O Hf Hf O Hf O Hf O O O La O La O La Al O O O O La La O O O O O Al La", "tags": "10010001001010111010110111011000110111100011001000000010111011111011000022212112122111212112221111111212121121222111112212211211122222122122212211111111111111111111", "positions_angstrom": [[4.358, 0.755, 9.336], [7.977, 2.748, 6.865], [0.426, 9.484, 7.447], [10.453, 7.079, 11.267], [2.584, 2.646, 5.737], [4.185, 0.449, 6.198], [9.515, 9.741, 5.26], [1.713, 5.721, 9.936], [2.039, 4.202, 7.763], [7.746, 1.691, 8.06], [2.136, 8.502, 12.254], [6.371, 1.012, 7.603], [2.802, 1.108, 9.436], [0.568, 9.525, 5.82], [3.334, 2.899, 15.395], [5.353, 5.254, 9.724], [0.745, 5.599, 11.247], [9.56, 9.828, 8.235], [6.499, 10.223, 10.329], [1.297, 8.131, 5.323], [8.552, 6.346, 9.964], [4.151, 8.904, 10.513], [8.597, 4.931, 5.623], [1.254, 0.892, 13.445], [7.522, 2.118, 9.608], [4.226, 2.798, 11.319], [0.085, 3.268, 6.235], [7.879, 7.914, 11.775], [5.922, 6.416, 10.741], [8.351, 9.051, 7.479], [9.152, 0.88, 8.065], [5.559, 10.349, 6.856], [5.736, 3.535, 14.43], [0.084, 4.169, 11.383], [2.138, 6.81, 7.499], [2.1, 0.011, 10.451], [9.463, 9.055, 9.736], [5.544, 1.852, 11.463], [2.903, 2.447, 10.38], [9.245, 4.48, 8.207], [2.243, 1.184, 7.889], [7.773, 6.522, 7.574], [9.086, 7.711, 10.658], [1.409, 7.46, 13.238], [9.147, 3.828, 6.699], [1.614, 5.299, 5.44], [4.171, 3.654, 14.201], [8.038, 7.598, 5.238], [1.598, 0.23, 5.487], [6.657, 4.666, 8.834], [1.607, 3.85, 6.245], [4.051, 5.562, 8.757], [10.165, 6.702, 6.603], [6.602, 9.758, 5.716], [6.938, 1.242, 10.857], [1.216, 6.734, 6.164], [3.621, 3.008, 12.812], [5.667, 7.546, 13.226], [5.1, 9.837, 9.599], [2.69, 1.112, 6.32], [6.678, 6.782, 12.184], [1.554, 5.916, 12.687], [9.242, 2.679, 15.28], [2.22, 7.384, 14.752], [3.056, 9.612, 11.529], [8.066, 5.465, 8.755], [4.818, 4.162, 10.763], [3.902, 10.414, 12.627], [8.619, 6.443, 6.201], [5.19, 9.317, 8.088], [2.451, 5.576, 8.511], [8.099, 9.102, 5.867], [5.565, 4.074, 21.945], [4.096, 7.575, 23.332], [2.8, 2.328, 23.707], [4.173, 5.762, 19.257], [5.242, 9.324, 23.758], [3.662, 5.195, 14.355], [9.359, 2.292, 19.748], [8.095, 4.076, 21.755], [6.811, 5.834, 20.046], [6.682, 5.824, 22.236], [1.431, 2.328, 22.233], [1.684, 2.42, 20.085], [9.308, 5.779, 19.944], [4.138, 0.605, 17.539], [1.432, 9.326, 22.23], [0.282, 5.935, 18.527], [10.493, 2.324, 23.759], [8.85, 0.028, 16.404], [7.26, 5.523, 13.021], [2.801, 9.329, 23.705], [2.799, 5.831, 23.706], [4.095, 0.574, 23.335], [8.136, 4.068, 19.571], [8.125, 3.803, 15.475], [2.991, 4.08, 19.637], [7.545, 9.332, 15.65], [1.743, 4.11, 17.977], [4.148, 2.55, 19.207], [5.824, 5.936, 17.928], [2.845, 7.576, 21.748], [9.513, 10.492, 18.471], [5.24, 5.824, 23.758], [4.405, 7.133, 17.024], [8.05, 5.827, 23.712], [6.878, 2.35, 20.12], [3.242, 0.692, 19.341], [0.315, 4.077, 21.946], [7.004, 7.484, 18.017], [0.316, 7.577, 21.945], [10.494, 9.326, 23.758], [9.346, 7.576, 23.338], [7.261, 0.76, 17.644], [9.811, 7.826, 18.702], [4.508, 7.028, 14.975], [1.68, 9.282, 20.123], [0.66, 9.325, 18.392], [4.094, 4.074, 23.336], [8.096, 0.576, 21.753], [5.44, 0.897, 15.109], [8.052, 2.328, 23.713], [8.097, 7.575, 21.754], [0.352, 2.468, 18.453], [1.66, 5.835, 20.088], [6.683, 2.326, 22.238], [1.59, 0.696, 18.154], [6.776, 4.167, 18.023], [4.17, 9.249, 19.379], [2.845, 0.577, 21.749], [5.567, 0.576, 21.946], [9.348, 0.575, 23.336], [0.317, 0.576, 21.942], [1.431, 5.828, 22.232], [3.111, 7.587, 19.607], [5.242, 2.325, 23.762], [6.683, 9.326, 22.235], [7.966, 0.732, 19.625], [5.569, 7.575, 21.945], [9.345, 4.076, 23.339], [8.051, 9.329, 23.711], [8.097, 7.467, 19.694], [2.843, 4.077, 21.751], [10.493, 5.826, 23.76], [9.724, 4.193, 18.171], [6.416, 10.082, 13.659], [4.526, 8.99, 15.125], [1.495, 4.642, 15.321], [8.613, 1.244, 14.774], [5.568, 2.362, 16.843], [6.973, 4.786, 14.59], [6.117, 5.87, 15.728], [10.493, 7.836, 13.91], [7.216, 9.356, 20.068], [10.004, 2.031, 16.613], [2.992, 0.461, 14.754], [5.591, 9.341, 17.216], [10.395, 3.302, 14.323], [8.011, 1.065, 12.016], [0.249, 6.255, 16.434], [0.149, 9.309, 16.334], [1.818, 7.613, 18.096], [0.534, 7.766, 15.579], [10.394, 1.981, 12.251]]}, "structure_after_r2SCAN": {"cell_angstrom": [10.5, 10.5, 29.0], "elements": "O O O O O O O O O Si O O Si Si O Si Si Si O O O O O O O Si O O O O O Si O O O O O O O O O O Si Si Si O Si O O O Si O O O Si Si O O Si Si Si O Si O Si Si O O Si O Si Si O Hf O O O O O O O Hf Hf O O O Hf Hf O Hf O O O Hf Hf O Hf O O O Hf O O O O O O Hf O O O O Hf O O Hf O Hf Hf O O O O Hf O Hf O O O O O Hf O Hf Hf O Hf Hf O Hf O Hf O O O La O La O La Al O O O O La La O O O O O Al La", "tags": "10010001001010111010110111011000110111100011001000000010111011111011000022212112122111212112221111111212121121222111112212211211122222122122212211111111111111111111", "positions_angstrom": [[4.358, 0.829, 9.283], [7.977, 2.748, 6.865], [0.426, 9.484, 7.447], [10.436, 7.181, 11.209], [2.584, 2.646, 5.737], [4.185, 0.449, 6.198], [9.515, 9.741, 5.26], [1.711, 5.763, 9.923], [2.039, 4.202, 7.763], [7.746, 1.691, 8.06], [2.037, 8.635, 12.048], [6.371, 1.012, 7.603], [2.82, 1.241, 9.408], [0.568, 9.525, 5.82], [3.269, 3.324, 15.304], [5.369, 5.334, 9.696], [0.686, 5.675, 11.185], [9.56, 9.828, 8.235], [6.455, 10.296, 10.294], [1.297, 8.131, 5.323], [8.56, 6.378, 9.942], [4.078, 9.022, 10.484], [8.597, 4.931, 5.623], [1.137, 1.116, 13.416], [7.511, 2.191, 9.574], [4.255, 2.935, 11.292], [0.085, 3.268, 6.235], [7.82, 8.088, 11.634], [5.884, 6.611, 10.58], [8.351, 9.051, 7.479], [9.152, 0.88, 8.065], [5.559, 10.349, 6.856], [5.674, 3.894, 14.324], [-0.04, 4.283, 11.261], [2.138, 6.81, 7.499], [2.044, 0.198, 10.396], [9.469, 9.114, 9.722], [5.542, 1.939, 11.439], [2.992, 2.613, 10.282], [9.245, 4.48, 8.207], [2.243, 1.184, 7.889], [7.773, 6.522, 7.574], [9.05, 7.778, 10.605], [1.254, 7.652, 13.026], [9.147, 3.828, 6.699], [1.614, 5.299, 5.44], [4.108, 4.0, 14.072], [8.038, 7.598, 5.238], [1.598, 0.23, 5.487], [6.657, 4.666, 8.834], [1.607, 3.85, 6.245], [4.051, 5.562, 8.757], [10.165, 6.702, 6.603], [6.602, 9.758, 5.716], [6.908, 1.311, 10.792], [1.216, 6.734, 6.164], [3.607, 3.165, 12.762], [5.564, 7.816, 13.031], [5.059, 9.901, 9.569], [2.69, 1.112, 6.32], [6.59, 7.02, 12.031], [1.446, 6.053, 12.633], [9.207, 3.163, 15.077], [2.091, 7.682, 14.548], [2.974, 9.78, 11.449], [8.066, 5.465, 8.755], [4.91, 4.306, 10.832], [3.773, 10.627, 12.535], [8.619, 6.443, 6.201], [5.19, 9.317, 8.088], [2.451, 5.576, 8.511], [8.099, 9.102, 5.867], [5.525, 4.602, 21.634], [4.055, 8.102, 23.021], [2.76, 2.855, 23.396], [4.127, 6.233, 19.028], [5.202, 9.852, 23.447], [3.62, 5.547, 14.11], [9.308, 2.786, 19.474], [8.055, 4.603, 21.444], [6.757, 6.355, 19.749], [6.642, 6.352, 21.925], [1.391, 2.855, 21.921], [1.632, 2.922, 19.8], [9.238, 6.296, 19.656], [4.044, 1.04, 17.284], [1.392, 9.854, 21.919], [0.21, 6.441, 18.26], [10.453, 2.852, 23.448], [8.799, 0.499, 16.11], [7.189, 5.779, 12.856], [2.761, 9.857, 23.394], [2.759, 6.358, 23.395], [4.055, 1.102, 23.024], [8.088, 4.565, 19.276], [8.093, 4.268, 15.318], [2.947, 4.577, 19.346], [7.526, 9.764, 15.399], [1.679, 4.626, 17.708], [4.071, 3.031, 18.91], [5.781, 6.411, 17.703], [2.805, 8.104, 21.437], [9.454, 10.968, 18.187], [5.2, 6.351, 23.446], [4.311, 7.568, 16.838], [8.01, 6.355, 23.4], [6.823, 2.852, 19.806], [3.149, 1.157, 19.066], [0.275, 4.604, 21.635], [6.963, 7.96, 17.716], [0.276, 8.104, 21.634], [10.454, 9.854, 23.447], [9.306, 8.103, 23.027], [7.211, 1.233, 17.345], [9.768, 8.344, 18.438], [4.384, 7.397, 14.784], [1.644, 9.833, 19.803], [0.608, 9.828, 18.077], [4.054, 4.601, 23.025], [8.055, 1.104, 21.442], [5.369, 1.243, 14.946], [8.012, 2.856, 23.401], [8.057, 8.102, 21.442], [0.305, 2.974, 18.196], [1.616, 6.361, 19.792], [6.643, 2.854, 21.926], [1.52, 1.204, 17.837], [6.717, 4.646, 17.76], [4.124, 9.726, 19.122], [2.805, 1.104, 21.438], [5.527, 1.104, 21.634], [9.308, 1.102, 23.025], [0.276, 1.104, 21.63], [1.39, 6.355, 21.921], [3.066, 8.066, 19.281], [5.202, 2.853, 23.451], [6.643, 9.853, 21.924], [7.924, 1.236, 19.321], [5.529, 8.103, 21.633], [9.305, 4.603, 23.028], [8.011, 9.856, 23.399], [8.046, 7.992, 19.388], [2.803, 4.604, 21.44], [10.452, 6.354, 23.449], [9.669, 4.683, 17.911], [6.233, 10.357, 13.454], [4.425, 9.349, 14.917], [1.431, 5.065, 15.151], [8.611, 1.748, 14.497], [5.507, 2.802, 16.661], [6.887, 5.169, 14.452], [6.01, 6.285, 15.526], [10.36, 8.118, 13.678], [7.156, 9.87, 19.759], [9.942, 2.499, 16.396], [2.919, 0.854, 14.687], [5.548, 9.803, 16.965], [10.367, 3.742, 14.118], [7.978, 1.091, 11.934], [0.111, 6.708, 16.208], [0.095, 9.77, 16.027], [1.756, 8.12, 17.783], [0.419, 8.185, 15.333], [10.208, 2.13, 12.234]]}, "run_times": ["melt and quench of 2 cells with the learned potential PET-MAD, 64 runs (164 atoms): 2,437 to 4,564 s each on 4 vCPUs (AMD EPYC, Intel Xeon).", "r²SCAN relaxation, 128 runs (164 atoms): 139 to 1,220 s each on 16 vCPUs (AMD EPYC, Intel Xeon).", "HSE06 single point, 4 runs (164 atoms): 522 to 1,167 s each on 16 vCPUs (AMD EPYC, Intel Xeon)."]}